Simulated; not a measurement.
{"formula": "EuHfS3", "space_group": "Pnma", "property": "Mössbauer parameters", "of": {"nucleus": "151Eu"}, "method": {"name": "r²SCAN", "program": "dft", "known_error": "In our tests its isomer shifts missed 26 measured ones by 1.3 mm/s on average, of a range of 14."}, "notes": ["The parameters are for atoms at rest. Velocities are for the γ ray of 21.54 keV. The coupling is eQVzz, for the ground level's tabulated quadrupole moment Q of +903 mb (Stone, IAEA, INDC(NDS)-0833, 2021).", "The isomer shift is against EuF₃, from the density at the nucleus by a straight line that is fitted to the measured shifts of 26 sites. It spreads the shifts of Eu(II) about half as widely again as they are measured. For Eu(III) it has held only in oxides and a fluoride. Beside Cl and Br, r²SCAN left that ion partly divalent, and its shift 4 mm/s too low. We haven't compared this nucleus's calculated couplings with measured ones.", "Spin–orbit coupling is left out, which can move the gradients at and beside Eu and Hf. In our tests it moved some heavy elements' by next to nothing, and Bi's in Bi₂Se₃ by over half.", "The gradients are those of the magnetic state, whose order, uneven filling of the orbitals or slight distortion can give a site a gradient or an asymmetry that the structure's symmetry forbids.", "The remaining notes are on the crystal's structure and ground state.", "r²SCAN can make the volume of a compound of divalent Eu 5% too small.", "r²SCAN puts europium's filled 4f states too high, so the real gap may be much wider than r²SCAN's.", "With spin–orbit coupling a gap in r²SCAN is usually too narrow, so it needn't be nearer the real one than the gap without.", "r²SCAN can choose the wrong magnetic order, or give one to a crystal that really has none."], "structure": {"cell": {"a": 7.09, "b": 9.639, "c": 6.607}, "sites": [["Eu", "4c", 0.0901, 0.25, 0.469], ["Hf", "4a", 0, 0, 0], ["S", "4c", 0.4768, 0.25, 0.6089], ["S", "8d", 0.1933, 0.5543, 0.6859]], "relaxed_in": "r²SCAN", "starting_structure": "a calculated one from the Materials Project"}, "values": {"sites": {"Eu": {"isomer_shift_mm_per_s": -11.1, "quadrupole_coupling_mm_per_s": -9.36, "Vzz_1e21_V_per_m2": -7.44, "asymmetry": 0.28, "Vzz_axis": "towards a neighbouring S"}}}, "ground_state": {"method": "r²SCAN", "program": "dft", "energy_above_hull_meV_per_atom": 0, "magnetic_order": "antiferromagnetic"}, "notes_on_the_results": {"notes": ["No hyperfine field is given, since in our tests at Eu and Gd its contact part was 3 to 8 times the whole measured field."]}, "run_times": {"this_property": ["r²SCAN single point with electric field gradients (20 atoms, 96 k-points, spin-polarised): 1.8 min on 16 vCPUs (AMD EPYC)."]}}